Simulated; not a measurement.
{"formula": "BaIr2Al9", "space_group": "P6/mmm", "property": "dilute substitutional solute", "of": {"solute": "Mn"}, "method": {"name": "r²SCAN supercell, relaxed in a fixed cell and corrected for its strain", "program": "dft", "known_error": "In pure non-magnetic metals, plain r²SCAN missed 22 measured heats of solution by 0.13 eV on average and up to 0.5, 32 changes of volume by 0.6 Å³ and up to 3.8, with transition metals' the worst, and 18 bindings with a vacancy by 0.07 eV and up to 0.2, and all three heats at saturation were 0.3 to 0.7 eV too high; no compound was checked."}, "notes": ["One atom of Mn took the place of one of Ir or Al or Ba in a supercell of 72 atoms that repeats every 11.5 Å, and the atoms were relaxed in the fixed cell. Each of four unlike sites was calculated.", "An element's sites are numbered in the order in which the structure lists them.", "The values leave out spin–orbit coupling."], "caution": "Some of these results are doubtful; see the notes after them.", "structure": {"cell": {"a": 8.137, "c": 4.065}, "sites": [["Ba", "1a", 0, 0, 0], ["Ir", "2c", "1/3", "2/3", 0], ["Al", "3f", 0.5, 0, 0], ["Al", "6m", 0.2136, 0.4272, 0.5]], "relaxed_in": "r²SCAN", "starting_structure": "a calculated one from the Open Quantum Materials Database"}, "values": {"replaces": "Ir", "heat_of_solution_from_its_element_eV": -0.47, "chemical_potential_of_the_replaced_atom_for_that_heat_from_its_element_eV": -3.04, "heat_of_solution_at_saturation_eV": 0.36, "change_of_volume_Å3_per_solute_atom": -5.3, "solute_moment_μB": 1.5}, "ground_state": {"method": "r²SCAN", "program": "dft", "energy_above_hull_meV_per_atom": 0, "magnetic_order": "none"}, "notes_on_the_results": {"notes": ["Its heat of solution on Ir is −0.47 eV, counted from antiferromagnetic δ-Mn (space group Im-3m, lower in r²SCAN than its usual form), so dissolving it gives off heat. That is for the growth of the host that favours the solute most, with a chemical potential, counted from the element at 0 K, of −3.04 eV for Ir, in equilibrium with solid BaIrAl₉ (structure by analogy). The heat would be 0.38 eV on Al2, 0.55 eV on Al1 and 1.94 eV on Ba, in the growth that favours each. So those differences needn't be site preferences. The Mn prefers the site of Ir to that of Al2 by 1.23 eV where the host is grown poorest in Ir, the site of Al2 to that of Ir by 0.31 eV where it is poorest in Al, and the site of Ir to that of Al2 by 1.03 eV where it is poorest in Ba. At saturation the heat on Ir is 0.36 eV, with chemical potentials, counted from the elements at 0 K, of −0.59 eV for Mn and −2.79 eV for Ir, in equilibrium with solid BaAl₄ from the Materials Project, solid Mn₃Al₅ from Alexandria and solid Mn₃Al₁₀ from the Materials Project. That heat depends on how stable solid Mn₃Al₅ really is, for which only a predicted structure was used. The higher the heat at saturation, the less dissolves.", "With the Mn on Ir, relaxing moves the nearest atoms: 9 Al by 0.05 Å inwards. The Mn stays on the site, and as nearest neighbours has 9 Al at 2.29 to 2.59 Å. By the cell's stress and the host's bulk modulus, each atom of Mn would shrink the crystal by 5.3 Å³, or 27% of a mean atom's volume. The Mn has a moment of 1.53 μB. A real solute's may fluctuate or be screened, which this calculation can't show, and its size and heat depend on it. The cell has a net moment of 1.23 μB, along the solute's.", "On Al2 the Mn would change the volume by +1.1 Å³, has a moment of 4.14 μB, and has 2 Ir at 2.74 Å and 8 Al at 2.85 to 2.95 Å. On Al1 it would change the volume by +2.6 Å³, has a moment of 3.83 μB, and has 2 Ir at 2.46 Å and 8 Al at 2.88 Å. On Ba it would change the volume by −3.1 Å³, ends 1.83 Å off the site, has a moment of 4.11 μB, and has 5 Al at 2.67 to 2.76 Å.", "No site between the atoms was calculated. Each cell was relaxed again after the Mn had been pushed 0.3 Å off its place, so that no symmetry could hold it. That lowered the cell's energy by 0.47 eV for the lone Mn on Ba, and the results above are for that form. A lower form may still have been missed. Zero-point motion and the entropy of vibrations are left out."]}, "run_times": {"this_property": ["Choice of a supercell: 2 s on 16 vCPUs (AMD EPYC).", "r²SCAN single point, 3 runs (12 atoms, 750 k-points): 23 to 49 s each on 4 vCPUs (Intel Xeon), summing to 96 s.", "r²SCAN single point, 10 runs (72 atoms, spin-polarised): from 24 s (3×3×3 k-mesh) to 14 min (5×5×5 k-mesh) on 16 vCPUs, summing to 43 min.", "r²SCAN relaxation in a fixed cell, 17 runs (72 atoms, 3×3×3 k-mesh): from 34 s (4 steps) to 12 min (spin-polarised, 9 steps) on 16 vCPUs (Intel Xeon), summing to 48 min.", "Together these used 24 vCPU-hours.", "Its runs, timed or not, include those on the perfect crystal, but not any shared ones behind its elements' energies and its competing phases."]}}